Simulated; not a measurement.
{"formula": "Ca2AgZn3Ge4", "space_group": "P-4m2", "property": "plasma frequency and Fermi velocity", "method": {"name": "r²SCAN", "program": "The DFT code and BoltzTraP2 26.3.1", "known_error": "In our tests on 28 metals, its plasma frequencies missed the measured ones by 13% in the median and were mostly too high, most of all in the magnets Fe and FeSn, at 1.7 and 2.6 times the measured."}, "notes": ["BoltzTraP2 interpolated the bands from 4554 irreducible k-points. The sums over the Fermi surface are at 300 K, without spin–orbit coupling. The plasma frequency is Drude's, unscreened. All electrons are taken to have one mean free path λ, which isn't calculated. Correlations that make electrons heavier are left out."], "structure": {"cell": {"a": 4.245, "c": 10.807}, "sites": [["Ca", "2g", 0, 0.5, 0.2463], ["Ag", "1a", 0, 0, 0], ["Zn", "1b", 0.5, 0.5, 0], ["Zn", "2g", 0, 0.5, 0.6359], ["Ge", "1c", 0.5, 0.5, 0.5], ["Ge", "1d", 0, 0, 0.5], ["Ge", "2g", 0, 0.5, 0.8592]], "relaxed_in": "r²SCAN", "starting_structure": "a calculated one from the Alexandria database"}, "values": {"plasma_frequency_eV": 4.57, "rms_fermi_velocity_1e5_m_per_s": 7.58, "resistivity_times_mean_free_path_1e-16_ohm_m2": 20.1, "lowest_plasma_frequency_eV": 2.51, "highest_plasma_frequency_eV": 5.31, "resistivity_times_mean_free_path_along_best_axis_1e-16_ohm_m2": 15.1, "resistivity_times_mean_free_path_along_worst_axis_1e-16_ohm_m2": 58.7}, "ground_state": {"method": "r²SCAN", "program": "dft", "energy_above_hull_meV_per_atom": 40, "magnetic_order": "none"}, "notes_on_the_results": {"notes": ["The plasma frequency is 5.31 eV in the ab plane and 2.51 along c, with a root mean square of 4.57. On their own k-mesh, these sums have 0.27 states per eV and atom at the Fermi level.", "The resistivity times λ is 15.1 × 10⁻¹⁶ Ω m² in the ab plane and 58.7 along c, with a harmonic mean of 20.1."]}, "run_times": {"this_property": ["r²SCAN single point with band energies (10 atoms, 256 k-points, bands at 50 k-points): 33 s on 4 vCPUs (AMD EPYC).", "r²SCAN single point with band energies, 12 runs (10 atoms, 256 k-points): from 15 s (bands at 112 k-points) to 59 s (bands at 1,672 k-points) on 16 vCPUs (AMD EPYC), summing to 7.3 min.", "BoltzTraP2, band interpolation and Boltzmann transport, 5 runs (10 atoms, 6 bands): from 4 s (50 irreducible k-points) to 21 s (1,672 irreducible k-points) on 4 vCPUs (AMD EPYC), summing to 46 s.", "BoltzTraP2, band interpolation and Boltzmann transport (10 atoms, 6 bands, 4,554 irreducible k-points): 95 s on 32 vCPUs (AMD EPYC).", "Together these used 2.9 vCPU-hours."]}}